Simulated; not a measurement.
{"formula": "HfTiPd2Cu2In2", "space_group": "P-4m2", "property": "surface energy and work function", "of": {"face": "(1 0 1)", "terminations": ["half a plane of Cu, with HfTi at 0.88 Å beneath it as cut", "half a plane of Cu, with 2 In at 0.88 Å beneath it as cut"]}, "method": {"name": "r²SCAN on a slab", "program": "dft", "known_error": "In our r²SCAN tests, work functions were 0.2 eV too low on average and up to 0.7 (37 faces of 16 crystals), and five elements' mean surface energies within 21% of measurement; compounds' are untested."}, "notes": ["The surface stress is rough: in our test on one face of a metal, it went from 0.8 to 1.9 N/m with the mesh and the thickness.", "The cut leaves half of one plane on each side, and a face that ends in a whole plane can have very different values.", "The slab's two sides differ, so its energy and stress are their means, and any pair of numbers is in the order of the terminations.", "The slab is bare and stoichiometric. A learned potential (PET-OMat) chose its cut and starting positions, from which r²SCAN relaxed it, with its middle held. A reconstruction may have been missed, and no other thickness was tried.", "The values leave out spin–orbit coupling."], "structure": {"cell": {"a": 4.502, "c": 6.425}, "sites": [["Hf", "1a", 0, 0, 0], ["Ti", "1c", 0.5, 0.5, 0.5], ["Pd", "2g", 0, 0.5, 0.2564], ["Cu", "2g", 0, 0.5, 0.7398], ["In", "1b", 0.5, 0.5, 0], ["In", "1d", 0, 0, 0.5]], "relaxed_in": "r²SCAN", "starting_structure": "a calculated one from the Open Quantum Materials Database", "slab": {"atoms": 24, "thickness_A": 11.1, "surface_cell": {"a": 4.5, "b": 7.85, "gamma": 90.0}}}, "values": {"mean_surface_energy_J_per_m2": 1.68, "work_function_eV": [4.0, 3.96], "mean_tensile_surface_stress_averaged_over_directions_N_per_m": 1.8, "outer_atoms_move_out_from_slab_middle_A": [{"Cu": -0.3}, {"Cu": -0.37}]}, "ground_state": {"method": "r²SCAN", "program": "dft", "energy_above_hull_meV_per_atom": 21, "magnetic_order": "none"}, "notes_on_the_results": {"notes": ["The cut breaks 11.3 Cu–In (2.73 to 2.80 Å), 11.3 Pd–Cu (3.18 Å), 8.5 Hf–Cu (2.80 Å), 8.5 Hf–In (3.18 to 3.21 Å), 8.5 Ti–In (3.18 to 3.21 Å), 5.7 Pd–In (2.74 to 2.79 Å), 2.8 Hf–Pd (2.79 Å), 2.8 Ti–Cu (2.73 Å) and 2.8 Ti–Pd (2.74 Å) bonds per nm², for the two new faces together.", "Another cut of this face gives 1.65 J/m², as the mean of its two sides."]}, "run_times": {"this_property": ["The learned potential PET-OMat, first guess at the structure, which DFT may not use (8 atoms): 8 s on 4 vCPUs (AMD EPYC).", "The learned potential PET-OMat, screening and relaxations of candidate slabs, 4 runs (at most 112 atoms): from 18 s (1 face) to 3.5 min (13 faces) on 16 vCPUs, summing to 5.7 min.", "r²SCAN relaxation in a fixed cell, 5 runs (cell with vacuum): from 22 s (16 atoms, 64 k-points, 4 steps) to 73 s (32 atoms, 36 k-points, 4 steps) on 16 vCPUs (AMD EPYC), summing to 3.5 min.", "r²SCAN single point, 6 runs: from 25 s (16 atoms, 144 k-points, cell with vacuum) to 1.8 min (24 atoms, 84 k-points, cell with vacuum) on 16 vCPUs, summing to 4.8 min.", "r²SCAN single point, 3 runs (8 atoms): from 63 s (1,584 k-points) to 2.5 min (1,512 k-points) on 4 vCPUs (Intel Xeon), summing to 5.2 min.", "Together these used 4.1 vCPU-hours.", "These runs were for 5 cuts of its faces together."]}}